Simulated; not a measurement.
{"formula": "Y2MgIrO6", "space_group": "R3", "property": "Bader charges", "method": {"name": "r²SCAN, with Bader's analysis of the density", "program": "our DFT code", "known_error": "In our tests on over 100 crystals, our DFT code's and VASP's mean charges of an element differed by 0.01 e in the median, and by about 0.3 e at most, in perchlorates, where our DFT code's match a calculation with all the electrons."}, "notes": ["A Bader charge is not an oxidation state: in a salt it's usually smaller, and in an alloy it also counts how the atoms share the space.", "Our own script averages the atoms' charges, and gives any maximum of the density on a bond between two like atoms of a non-metal or metalloid to those atoms.", "The values leave out spin–orbit coupling.", "The remaining notes are on the crystal's structure and ground state.", "The ground state's two gaps alone don't show whether spin–orbit coupling has inverted the bands.", "The magnetic orders were compared without spin–orbit coupling, which is strong on Ir, and can change which is lowest.", "r²SCAN can choose the wrong magnetic order, or give one to a crystal that really has none."], "caution": "The crystal's structure or ground state is in some doubt; see the notes after the results.", "structure": {"cell": {"a": 5.491, "c": 13.673}, "sites": [["Y", "3a", 0, 0, 0], ["Y", "3a", 0, 0, 0.4973], ["Mg", "3a", 0, 0, 0.2246], ["Ir", "3a", 0, 0, 0.718], ["O", "9b", 0.0675, 0.345, 0.7938], ["O", "9b", 0.0702, 0.7181, 0.2953]], "relaxed_in": "r²SCAN", "starting_structure": "a calculated one from the Alexandria database"}, "values": {"mean_charges_e": {"Y": 2.24, "Mg": 1.76, "Ir": 1.71, "O": -1.32}, "mean_basin_volumes_Å3": {"Y": 12.7, "Mg": 4.5, "Ir": 12.3, "O": 12.8}}, "ground_state": {"method": "r²SCAN", "program": "our DFT code", "energy_above_hull_meV_per_atom": 95, "magnetic_order": "antiferromagnetic"}, "notes_on_the_results": {"notes": ["The remaining notes are on the crystal's structure and ground state.", "Another structure of this formula, one built by analogy with a form of Pr₂MgIrO₆, in space group P2_1/c, lies 63 meV per atom below the crystal.", "In its magnetic order, a distortion strains the crystal by up to 1.3% and shifts atoms by up to 0.04 Å, which is averaged out in the structure that is given.", "Without a U, the gap in r²SCAN of a compound with moments on an open d shell can be several times too narrow."]}, "run_times": {"this_property": ["Our DFT code, r²SCAN single point with Bader charges (20 atoms, 200 k-points, spin-polarised): 1.9 min on 16 vCPUs (Intel Xeon)."]}}